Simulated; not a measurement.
{"what": "Modifying a surface, as before an etch: O replaced by S, on a rearranged form of bare anatase TiO₂(001)", "coverage": "7 exchanges in the cell, which is 5.5 per nm², or 7/9 for each (1×1) cell of the unreconstructed face", "series": "The coverage changes, through 1, 2, 4, 7, 9 and 14 in the cell.", "method": "Plane-wave PAW DFT in our DFT code, with a smooth cutoff centred on 570 eV, a Γ-centred 2×2 mesh, a dipole correction, and Gaussian smearing of 0.02 eV, extrapolated to zero. Slabs and gases were relaxed in r²SCAN+rVV10. RPBE, rev-vdW-DF2 and HSE06 are single points on the r²SCAN+rVV10 structures and lattice, and of those only rev-vdW-DF2 has dispersion. The cell keeps the untreated lattice, so a modified layer can be strained. Energies have no zero-point, thermal or spin–orbit terms, and none is a barrier. Each slab's energy had a search for lower electronic states, spin-polarised ones included (a lighter one in HSE06). Each gas is the lowest of a few shapes, in each functional's own lowest spin, which needn't be the measured ground state.", "starting_surface": "Ti₃₆O₇₂, over 128.3 Å². The slab was cut from the bulk crystal, with 4 trilayers, of which the lowest 2 are held. Its back is bare and relaxed. This slab is the plain cut, which leaves out any reconstruction of the real clean face. An adsorbate can open its strained Ti–O–Ti bridges. All that, and any count in its name, describes the surface as it was first made. A further search with nothing added, on learned potentials and then in DFT, found a rearranged form, which is the start here. Its energy against the first, in eV a cell, is -0.79 in r²SCAN+rVV10, -2.06 in RPBE and -0.95 in rev-vdW-DF2. Back bonds broken: 8 Ti–O. New ones: 3 Ti–O. Atoms other than H, N, O, S and halogens that lie over 1.2 Å from the first places that they best match: 2 Ti (up to 2.6 Å). Its top, from which heights count, lies 1.7 Å above the first form's. A real surface needn't have this form.", "search": "Basin hopping with short anneals, on the learned potentials PET-MAD-XS and PET-MAD-S (1.6), which have no spin, tried 8,103 structures, with the added atoms on the surface, in its bonds and beneath it. From the lowest, 400 more were tried on another learned potential. The lowest from a search that began on the surface as it was first made was a start and a candidate too. The lowest structures at a neighbouring coverage (after a further search) were also tried here, first on a learned potential. The surface's own atoms could move, but none was added or lost beyond the exchange, which fixes only the net composition. A structure didn't count if a molecule had come off, if two like added atoms had bonded, if one lay among the held atoms, or if it stood over 6 Å above the starting top. DFT calculated 21 of them and relaxed 7, with PET-MAD-S choosing the optimiser's steps. The lowest in this cell needn't be the real surface's form, nor one that it can reach.", "known_errors": "This surface's values haven't been checked against measurements. On elemental metals, r²SCAN+rVV10 overbound 14 measured adatoms by a mean 12% of their bonds (0.41 eV), and RPBE erred by 5%. Against nine measured enthalpies of reactions among main-group gases, the bare electronic energies were off by a mean 2% (0.16 eV) in r²SCAN+rVV10, 8% in RPBE, 5% in rev-vdW-DF2 and 2% in HSE06. Against four of tungsten's fluorides, which also lack spin–orbit coupling, r²SCAN+rVV10 overbound by a mean 7% (0.9 eV). Removal energies haven't been checked against measurements, and aren't etch rates. They can jump by several eV between coverages, with how well the hole heals. Of about 1,600 whose remaining atoms another calculation also reached, a fifth were over 10% lower with the rest in its lowest known form. RPBE's removal energies can be far below the others'. In one test each on Si, TiN and HfO₂, relaxing the slabs in RPBE at its own volume raised them by 1, 5 and 19% (up to 0.65 eV), which closed under a fifth of that difference. A second search, twice as hard and from another seed, ended over 0.05 eV a cell above or below the first in 3 of 78 plain overlayers, and in 33 of 76 rebuilt layers. Those 33 differed by a median 3% of the mean reaction energy (0.04 eV), and four by over 10%. On the same structures and one k-point, VASP differed from our DFT code by a mean 0.7% in both 173 reaction energies (0.01 eV) and 100 removal energies (0.03 eV). Lower structures can still have been missed. A rebuilt layer's shift of levels depends on the structure that its search ended in, which all the methods share. In 76 such layers a second search moved it by a mean 22% (0.24 eV) in r²SCAN+rVV10, and by up to 2 eV, with a change of sign. It moved 78 plain overlayers' shifts by a mean 4%, and seven of those by 0.05 to 0.5 eV.", "lowest_structure_in_r²SCAN+rVV10": "Back bonds broken in the cell, besides those of the atoms that were exchanged: 1. Added atoms that lie beneath a neighbour: 0. Atoms other than H, N, O, S and halogens that lie over 1.2 Å from the starting places that they best match: 2 Ti (up to 2.5 Å). New bonds among the surface's own atoms: 6 Ti–O. These changes count from the rearranged start. Of the back bonds of the surface as it was first made it breaks fewer (none), so some may only undo that rearrangement.", "reaction_energies_eV (negative is downhill)": [{"reaction": "O(surface) + H₂S(g) → S(surface) + H₂O(g)", "mean_from_the_starting_surface": {"r²SCAN+rVV10": -0.14, "RPBE": 0.23, "rev-vdW-DF2": -0.07, "HSE06": 0.02}, "methods_on_its_sign": "they disagree, though the two with dispersion agree", "mean_from_4_to_7_in_the_cell": {"r²SCAN+rVV10": 0.07, "RPBE": 0.18, "rev-vdW-DF2": 0.07, "HSE06": 0.09}}, {"reaction": "O(surface) + 1/2 S₂(g) → S(surface) + 1/2 O₂(g)", "mean_from_the_starting_surface": {"r²SCAN+rVV10": 1.53, "RPBE": 1.82, "rev-vdW-DF2": 1.59, "HSE06": 1.69}, "methods_on_its_sign": "they agree"}], "the_modified_layer": {"about": "All in r²SCAN+rVV10, as means over each group. For the surface's own atoms, two numbers are the values before and after the modification. Bonds are judged by distance. A back bond joins two of the starting surface's atoms, other than H and terminal groups, and counts as broken once it's 25% longer or another atom has gone into it. ICOHP (more negative for a stronger covalent bond, and not a bond energy) and the bond order ICOBI come from our DFT code's own, still provisional projection, and compare only between bonds of the same elements. Bader's charges are left out where their basins are in doubt. Löwdin's depend on the projection, and show only trends.", "added_atoms": [{"atoms": "7 S, bonded to 2 Ti", "height_over_those_Å": 1.26, "Bader_charge_e": -0.89, "Löwdin_charge_e": -0.44, "S–Ti": {"length_Å": 2.31, "range_Å": [2.28, 2.34], "ICOHP_eV": -4.4, "ICOBI": 1.03}}], "lowest_and_highest_added_atom_over_the_starting_top_Å": [-0.97, -0.84], "mean_distance_to_the_nearest_like_added_atom_Å": {"S": 3.76}, "the_surface's_atoms": [{"atoms": "4 Ti, bonded to 1 S of the added atoms", "rise_Å": -0.37, "Bader_charge_e": [2.28, 2.22], "change_of_Löwdin_charge_e": -0.11, "back_bonds_an_atom": {"before": 4.5, "kept": 3.5, "lost_in_the_exchange": 1.0, "new": {"O": 0.5}}, "kept_back_bonds": {"to": "O", "length_Å": [1.9, 1.906], "ICOHP_eV": [-5.09, -4.7], "ICOBI": [0.83, 0.72]}}, {"atoms": "5 Ti, bonded to 2 S of the added atoms", "rise_Å": -0.18, "Bader_charge_e": [2.31, 2.09], "change_of_Löwdin_charge_e": -0.26, "back_bonds_an_atom": {"before": 4.8, "kept": 2.6, "broken": 0.2, "lost_in_the_exchange": 2.0, "new": {"O": 0.4}}, "kept_back_bonds": {"to": "O", "length_Å": [1.939, 1.943], "ICOHP_eV": [-4.18, -4.16], "ICOBI": [0.624, 0.611]}}], "broken_back_bonds_in_the_cell": 1}, "levels_eV": {"about": "The edges are the highest filled and lowest empty levels on the mesh, from the vacuum over the top face. The whole slab's are often states of its untreated back, so the upper half's take only levels with a third or more of their weight above about the starting slab's middle, and can jump by 1 eV or more as a level crosses that share. They are a thin slab's, which may be surface states, and aren't the bulk's ionisation energy or electron affinity.", "edges": {"r²SCAN+rVV10": {"before": {"whole_slab": [-7.1, -4.71], "upper_half": [-7.31, -4.43]}, "after": {"whole_slab": [-6.97, -5.85], "upper_half": [-6.97, -5.85]}}, "HSE06": {"before": {"whole_slab": [-7.83, -4.29], "upper_half": [-8.03, -4.0]}, "after": {"whole_slab": [-7.34, -5.5], "upper_half": [-7.34, -5.5]}}}, "rise_of_the_vacuum_level_over_the_held_atoms'_potential": {"r²SCAN+rVV10": 1.06, "RPBE": 1.03, "rev-vdW-DF2": 0.91, "HSE06": 1.11}}, "other_structures": {"others_that_r²SCAN+rVV10_relaxed_to_within_0.01_to_0.2_eV_a_cell": 1, "some_with_other_sites_or_bonds (which needn't be the next lowest)": [{"r²SCAN+rVV10_energy_above_this_one_eV_a_cell": 1.39, "added_atoms": "7 S bonded to 2 Ti. Broken bonds of the surface's own: 0. New ones: 2."}]}, "structure": {"about": "Relaxed in r²SCAN+rVV10, in Cartesian Å, and without its 81 deepest atoms.", "cell": [[11.325, 0.0, 0.0], [0.0, 11.325, 0.0], [0.0, 0.0, 28.0]], "added": ["S 11.32 7.51 11.01", "S 11.32 3.76 10.94", "S 11.32 11.27 10.94", "S 7.54 3.82 10.88", "S 3.78 3.83 10.88", "S 3.78 11.20 10.88", "S 7.54 11.20 10.88"], "others": ["O 7.56 7.51 10.27", "O 3.75 7.51 10.27", "Ti 7.54 1.85 9.68", "Ti 3.77 1.85 9.68", "Ti 11.32 5.65 9.67", "Ti 11.32 9.37 9.67", "Ti 11.32 1.85 9.65", "Ti 3.76 5.80 9.63", "Ti 7.55 5.80 9.63", "Ti 7.55 9.22 9.63", "Ti 3.76 9.22 9.63", "O 5.66 1.85 9.24", "O 1.88 1.85 9.24", "O 9.43 1.85 9.24", "O 5.66 9.28 9.23", "O 5.66 5.74 9.23", "O 1.87 9.33 9.23", "O 9.44 9.33 9.23", "O 9.44 5.70 9.23", "O 1.87 5.70 9.22"]}, "run_times": ["r²SCAN+rVV10 relaxation of the starting surface in our DFT code, with other functionals' single points, 2 runs (108 atoms): 575 to 1,186 s each on 16 vCPUs (AMD EPYC, AMD EPYC 9755).", "r²SCAN+rVV10 relaxations of a gas in our DFT code, with other functionals' single points, 4 runs (2 to 3 atoms): 143 to 800 s each on 8 vCPUs (AMD EPYC).", "relaxations with the treatment undone, on the learned potential PET-MAD-S (1.6): 280 s on 16 vCPUs (AMD EPYC 9755).", "HSE06 single points in our DFT code, from r²SCAN+rVV10's states, 2 runs (108 atoms): 47 to 56 s each on one H100.", "basin hopping on the learned potentials PET-MAD-XS and PET-MAD-S (1.6), 4 runs (108 atoms): 1,211 to 1,416 s each on 16 vCPUs (AMD EPYC, Intel Xeon).", "random changes to structures, with no calculation, 2 runs: 8 s each on 4 vCPUs (AMD EPYC, Intel Xeon).", "relaxations with a learned potential, and not DFT, 3 runs (108 atoms): 2 to 49 s each on one shared H100.", "r²SCAN+rVV10 relaxations of a coverage's candidates in our DFT code, with other functionals' single points (108 atoms): 4,130 s on 16 vCPUs (AMD EPYC 9755)."]}